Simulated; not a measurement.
{"formula": "AgCrF6", "space_group": "P-1", "property": "effective masses", "method": {"name": "r²SCAN+U+rVV10 without spin–orbit coupling or phonons, as the bare bands' conductivity masses, averaged over each edge's carriers at 300 K", "program": "The DFT code and BoltzTraP2 26.3.1"}, "notes": ["A carrier's mass is the harmonic mean over directions.", "The distance to the next band is the least at one k-point, among the states within 0.1 eV of the edge.", "A density-of-states mass is that of one band with both spins which would hold as many carriers.", "The moments are held in their order, which a real crystal may have lost at 300 K. Another order, even of nearly the same energy, can halve or double a heavy mass.", "These masses can depend strongly on the U, and with the same U two codes differed by a quarter in one of our tests. Real carriers in such a crystal may hop as small polarons, which are left out.", "Coordinates of k are in the reciprocal axes of the conventional cell.", "The remaining notes are on the crystal's structure and ground state.", "r²SCAN+U+rVV10 can choose the wrong magnetic order, or give one to a crystal that really has none.", "With a U, an order of the d orbitals can distort a crystal far more than it really does."], "caution": "Some of these results are doubtful; see the notes after them.", "structure": {"cell": {"a": 4.845, "b": 4.949, "c": 5.361, "alpha": 113.62, "beta": 91.51, "gamma": 118.91}, "sites": [["Ag", "1a", 0, 0, 0], ["Cr", "1f", 0.5, 0, 0.5], ["F", "2i", 0.1287, 0.5904, 0.2852], ["F", "2i", 0.2751, 0.154, 0.7206], ["F", "2i", 0.4389, 0.1729, 0.2651]], "relaxed_in": "r²SCAN+U+rVV10 (U = 1 eV on Cr)", "starting_structure": "a calculated one from the Alexandria database"}, "values": {"electron_mass_mₑ": 5.6, "electron_masses_by_direction_mₑ": {"at 12° from [10−1]": 2.9, "at 19° from [111]": 7.2, "at 7° from [1−11]": 20}, "electron_density_of_states_mass_mₑ": 7.2, "effective_density_of_conduction_states_at_300_K_per_cm3": 4.8e+20, "conduction_bottom_at": "near k = (0.18, 0.15, 0.3)", "distance_to_the_next_conduction_band_of_its_spin_eV": 0.22, "distance_to_the_conduction_bottom_of_the_other_spin_eV": 1.8, "hole_mass_mₑ": 5.3, "hole_masses_by_direction_mₑ": {"at 17° from the normal to the ac plane": 4.1, "at 21° from [1−1−1]": 5.2, "at 11° from [01−1]": 7.5}, "hole_density_of_states_mass_mₑ": 5.3, "effective_density_of_valence_states_at_300_K_per_cm3": 3.1e+20, "valence_top_at": "near k = (−0.59, 0.01, 0.37)", "distance_to_the_next_valence_band_of_its_spin_eV": 0.18, "distance_to_the_valence_top_of_the_other_spin_eV": 0.41}, "ground_state": {"method": "r²SCAN+U+rVV10", "program": "dft", "energy_above_hull_meV_per_atom": 0, "magnetic_order": "ferrimagnetic"}, "notes_on_the_results": {"notes": ["HSE06 puts the conduction bottom at zone-boundary point k = (0, 0.5, 0), so the electrons' masses may differ from these.", "The gap of these bands, 0.69 eV, is well under HSE06's, 2.44, but HSE06 can overstate the gaps of such compounds, so either may be the nearer.", "The remaining notes are on the crystal's structure and ground state.", "The crystal's relaxation began in space group C2/m with 8 atoms in the primitive cell, and didn't keep that symmetry.", "Against the structure on which the magnetic orders were first compared, the lowest one's relaxation strains the crystal by up to 32.6% and shifts atoms by up to 0.67 Å.", "The crystal has moments on Ag, which has no U, and in our tests on such compounds the gap in r²SCAN+U+rVV10 was typically a third of HSE06's."], "on_the_method": {"known_error": "We have no test on magnets or on bands as narrow as its electrons' and holes', whose masses depend strongly on the functional and the U, and whose real carriers often hop as small polarons."}}, "run_times": {"this_property": ["r²SCAN+U+rVV10 single point with band energies, 6 runs (8 atoms, 432 k-points, spin-polarised): from 14 s (bands at 2 k-points) to 24 s (bands at 240 k-points) on 16 vCPUs (AMD EPYC), summing to 2.1 min.", "BoltzTraP2, band interpolation and Boltzmann transport (8 atoms, 6 bands, 832 irreducible k-points): 36 s on 4 vCPUs (AMD EPYC).", "Together these used 35 vCPU-minutes."]}}